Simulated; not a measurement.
{"subject": "A step of wet etching: the Ge–Ge bond of GeF₃–GeH₃, attacked in water by H₂O₂, as an oxidant, with 3 further water molecules", "context": "The cluster is a free molecule that stands for one site of germanium, with no lattice to hold it. The etchant is met in peroxide baths. Clusters and etchants are crossed systematically, so this needn't be a workable etch, and one step's rate isn't a film's etch rate.", "cluster_smiles": "[F][Ge:1]([F])([F])[GeH3:2]", "etchant_smiles": "[OH:3][OH:4]", "numbered_atoms": "1 is the centre, 2 leaves it, and 3 or an atom like it attacks, and parts from 4. Protons on N, O, S and halogens are free to move, so the names are of the starting forms.", "total_charge": 0, "method": {"search": "A learned potential (OrbMol-v2), with a correction for the solvent that we fitted to DFT, searched at random for the complexes, intermediates and saddles, with protons passing directly or by way of the other molecules. It kept only paths on which the named etchant breaks the named bond, though a water may bind the centre too, and which leave the cluster's other bonds whole. So an attack by another of the molecules, on another bond or on a capping group may be faster. Most of that search ran on a quicker network that we taught to copy the potential, which then refined the lowest. All structures are closed shells, so no path by way of radicals, or of the solid's own electrons and holes, was searched.", "structures_and_vibrations": "B3LYP-D4 in PySCF, in a C-PCM continuum of water with SMD's radii (but at least 2 Å for metals), then converged the lowest candidates, followed each saddle downhill to both its ends by relaxations in short steps, and gave the vibrations, by differences of its forces. Its basis is def2-SVP on H to F, and def2-TZVP on heavier atoms without the main groups' f functions, with diffuse functions on N, chalcogens and halogens. Every structure, vibration and energy here is from DFT or beyond. ", "energies": "Final energies are single points by PySCF, in the def2-TZVPD basis with density fitting, in SMD's continuum of water at 25 °C, with SMD18's radii for Br and I and at least 2 Å for each metal. Elements past Kr have def2's scalar-relativistic core potentials, and there is no other relativity, no spin–orbit coupling and no counterpoise correction. The second continuum is C-PCM, with 1.2 times the van der Waals radii (1.32 Å for H, and at least 2.4 Å for metals) and no surface tensions. The values in a vacuum are on the same structures. There most ions with two or more negative charges don't bind their last electrons, which only the basis holds in. CCSD(T) is a composite estimate of its basis limit in a vacuum, with ωB97M-V's solvation energy added: Hartree–Fock in quadruple zeta, MP2's correlation extrapolated from triple and quadruple zeta (both by PySCF), and Psi4's DLPNO-CCSD(T) less its local MP2 in triple zeta, with its normal cut-offs, but for a tight one on pairs and looser ones on triples. The bases are jun-cc-pV(n+d)Z for H, B to F and Al to Cl, cc-pwCVnZ for the d block, and aug-cc-pwCVnZ less its highest diffuse shell for the heavier p block, with core potentials from Cu on. The d block's outer cores and the heavier p block's d shells are correlated, and other cores are frozen. On 14 small reactions of ours, the local approximation was 0.014 eV (0.6% of their mean size) from canonical CCSD(T) on average, and at most 0.04 eV (3%), and bound every complex a little too weakly.", "charges_and_bond_orders": "Charges, Wiberg's bond orders (both in intrinsic atomic orbitals) and frontier levels are ωB97M-V's in SMD. Atoms are numbered by their lines in that point's own structure, and angles are in degrees.", "free_energies": "A free energy adds to each method's energy the zero-point and thermal terms of a rigid rotor and harmonic oscillator, with Grimme's free-rotor entropy for soft modes, at 1 mol/L. Each state is the lowest arrangement that was found for it, with no symmetry number or entropy of conformers, so values are for one bond. Changes of conformer and of hydrogen bonds, the moves of protons away from an intermediate's centre or within the reactants' and products' complexes, and a metal's uptake of water are all taken to be fast.", "barriers_and_rates": "The barrier is the largest rise in free energy along the path, from the separate reactants, their complex, or any intermediate that is reached before that rise's top. B3LYP-D4, with estimated thermal terms, judges which minima off the path are so reached. But where such a minimum seemed deep enough to raise the barrier, and its way in lay within about 30 kJ/mol of that top, ωB97M-V at 25 °C settles it for all methods. Every method's barrier is along the path that is lowest by ωB97M-V, which needn't be its own lowest. Rates are Eyring's, with no tunnelling or recrossing. The continuum is that of pure water at 25 °C at every temperature, which is a rough stand-in for a hot or concentrated bath, and its own entropy is counted in the energy. Bringing molecules together costs a gas's entropy here, so a barrier from the separate reactants probably grows too fast with temperature, by roughly 15 kJ/mol in 100 K, and these rates give no reliable activation energy."}, "known_errors": "These calculations missed their check against measurements, in every method. On 31 measured rates of molecules in water, ωB97M-V's barriers are 13 kJ/mol (17%) off on average, which is over a hundredfold in rate. It orders 49 of 53 clearly different pairs of molecules' rates rightly, but its differences are about as far off as the measured ones are large. Against 19 etch rates of Si, Ge and their compounds, each taken as one site's barrier, it's 27 kJ/mol (30%) off, and orders only 16 of 21 clear pairs rightly, so it doesn't predict selectivities. Its 22 activation energies are 30 kJ/mol (51%) too low on average. No molecule tested an oxidation, fluoride's attack on Si, or any bond of Si or Ge but Si–O, and nothing tested HfO₂, ZrO₂, a low-k film or any III–V compound but AlN. For bonds of Ge, ωB97M-V rightly makes SiGe slower than Si in TMAH, but with a barrier 40 kJ/mol (46%) too high. That of Ge in H₂O₂ is 57 (83%) too high, which wrongly makes it slower than Si there, though it really etches far faster. In our oxidations by peroxides, ωB97M-V is on average 14 kJ/mol (about 12% of the barrier) above CCSD(T) at 100 highest saddles whose O–O is over 1.7 Å, by up to 49, but on average level with it at 292 shorter ones. So a barrier with a long O–O is probably too high, and its choice between two mechanisms with unlike O–O lengths is unreliable. The products' complex is the lowest oxidised form that was found, which may lie further steps beyond the last saddle. In our own tests, three new searches in place of the one, with an earlier and less thorough way of following them up, moved 102 barriers by 4 kJ/mol (6%) on average, 13 of them by over 10, and by at most 26. Converging and vibrating the structures again in a triple-zeta basis on every atom moved 21 smaller cases' barriers by 1.2 kJ/mol (1.4%) on average, and by at most 4. The forces leave out the grid's response. Adding it, on a finer grid, moved 34 structures' free energies by 0.3 kJ/mol on average (0.4% of a typical barrier), and by at most 3.", "separate_reactants": {"about": "The zero of every level is the cluster alone at 1 mol/L, and the etchant together with its waters at 1 mol/L, each in the continuum.", "cluster": {"centre": "Ge2", "centre's_charge": 1.5, "centre's_neighbours": [{"atoms": "Ge2–Ge5", "group": "GeH₃, which leaves", "length_ang": 2.462, "bond_order": 0.89, "charge": 0.37}, {"atoms": "Ge2–F1", "group": "F", "length_ang": 1.772, "bond_order": 0.64, "charge": -0.58, "hydrogen_bonds_accepted": 0, "angle_from_the_leaving_atom": 118}, {"atoms": "Ge2–F3", "group": "F", "length_ang": 1.772, "bond_order": 0.64, "charge": -0.58, "hydrogen_bonds_accepted": 0, "angle_from_the_leaving_atom": 118}, {"atoms": "Ge2–F4", "group": "F", "length_ang": 1.772, "bond_order": 0.64, "charge": -0.58, "hydrogen_bonds_accepted": 0, "angle_from_the_leaving_atom": 118}], "highest_filled_eV": -11.24, "lowest_empty_eV": 0.566}, "etchant_with_its_waters": {"molecules": "H₂O₂ + 3 H₂O", "highest_filled_eV": -10.452}}, "mechanism": "oxidation in several steps", "lowest_path_found": [{"point": "the reactants' complex", "molecules": "Ge₂H₃F₃ + H₂O₂ + 3 H₂O", "free_energy_at_25_C_kJ_per_mol": {"ωB97M-V": 23.1, "PBE0-D3(BJ)": 26.9, "r²SCAN-D4": 18.7, "LC-ωPBE-D3(BJ)": 29.3, "ωB97M-V in C-PCM": 16.0}, "energy_without_thermal_terms_by_ωB97M-V_kJ_per_mol": -29.1, "centre": "Ge2", "centre's_charge": 1.45, "centre's_neighbours": [{"atoms": "Ge2–Ge5", "group": "GeH₃, which leaves", "length_ang": 2.452, "bond_order": 0.89, "charge": 0.37}, {"atoms": "Ge2–F1", "group": "F", "length_ang": 1.796, "bond_order": 0.59, "charge": -0.6, "hydrogen_bonds_accepted": 0, "angle_from_the_leaving_atom": 110}, {"atoms": "Ge2–F3", "group": "F", "length_ang": 1.768, "bond_order": 0.64, "charge": -0.57, "hydrogen_bonds_accepted": 0, "angle_from_the_leaving_atom": 124}, {"atoms": "Ge2–F4", "group": "F", "length_ang": 1.785, "bond_order": 0.61, "charge": -0.56, "hydrogen_bonds_accepted": 1, "angle_from_the_leaving_atom": 123}], "imaginary_modes_counted_as_real_per_cm": ["29i"]}, {"point": "saddle 1", "what": "Between the two ends of its descents, Ge5–O10 forms, Ge2–Ge5 breaks and H20 moves from O10 to O8.", "unstable_mode_per_cm": "46i", "that_mode_mostly_changes": ["Ge5–O10"], "free_energy_at_25_C_kJ_per_mol": {"ωB97M-V": 38.7, "PBE0-D3(BJ)": 41.0, "r²SCAN-D4": 38.8, "LC-ωPBE-D3(BJ)": 42.1, "ωB97M-V in C-PCM": 51.1}, "energy_without_thermal_terms_by_ωB97M-V_kJ_per_mol": -10.8, "centre": "Ge2", "centre's_charge": 1.46, "centre's_neighbours": [{"atoms": "Ge2–Ge5", "group": "GeH₃, which leaves", "length_ang": 2.48, "bond_order": 0.86, "charge": 0.38}, {"atoms": "Ge2–F1", "group": "F", "length_ang": 1.784, "bond_order": 0.62, "charge": -0.56, "hydrogen_bonds_accepted": 1, "angle_from_the_leaving_atom": 118}, {"atoms": "Ge2–F3", "group": "F", "length_ang": 1.769, "bond_order": 0.65, "charge": -0.57, "hydrogen_bonds_accepted": 0, "angle_from_the_leaving_atom": 124}, {"atoms": "Ge2–F4", "group": "F", "length_ang": 1.79, "bond_order": 0.61, "charge": -0.56, "hydrogen_bonds_accepted": 1, "angle_from_the_leaving_atom": 113}], "other_changing_bonds": [{"atoms": "Ge5–O10", "length_ang": 3.195, "bond_order": 0.03}]}, {"point": "intermediate 1", "what": "an intermediate with the bond broken and nothing in its place", "molecules": "GeF₃⁻ + GeH₄O + H₂O₂ + H₃O⁺ + H₂O", "free_energy_at_25_C_kJ_per_mol": {"ωB97M-V": 16.2, "PBE0-D3(BJ)": 24.1, "r²SCAN-D4": 17.1, "LC-ωPBE-D3(BJ)": 39.3, "ωB97M-V in C-PCM": 18.0}, "energy_without_thermal_terms_by_ωB97M-V_kJ_per_mol": -46.3, "centre": "Ge2", "centre's_charge": 1.02, "centre's_neighbours": [{"atoms": "Ge2–Ge5", "group": "GeH₃(O), which leaves", "length_ang": 5.53, "bond_order": 0, "charge": 0.83}, {"atoms": "Ge2–F1", "group": "F", "length_ang": 1.883, "bond_order": 0.55, "charge": -0.6, "hydrogen_bonds_accepted": 1, "angle_from_the_leaving_atom": 79}, {"atoms": "Ge2–F3", "group": "F", "length_ang": 1.909, "bond_order": 0.53, "charge": -0.58, "hydrogen_bonds_accepted": 1, "angle_from_the_leaving_atom": 70}, {"atoms": "Ge2–F4", "group": "F", "length_ang": 1.885, "bond_order": 0.56, "charge": -0.6, "hydrogen_bonds_accepted": 1, "angle_from_the_leaving_atom": 25}]}, {"point": "saddle 2", "what": "Between the two ends of its descents, Ge5–O7 forms, H16 moves from O8 to O10 and H18 moves from O9 to O8.", "unstable_mode_per_cm": "8i", "that_mode_mostly_changes": ["O10–H16"], "free_energy_at_25_C_kJ_per_mol": {"ωB97M-V": 48.0, "PBE0-D3(BJ)": 66.0, "r²SCAN-D4": 57.4, "LC-ωPBE-D3(BJ)": 71.9, "ωB97M-V in C-PCM": 59.1}, "energy_without_thermal_terms_by_ωB97M-V_kJ_per_mol": -5.5, "centre": "Ge2", "centre's_charge": 1.02, "centre's_neighbours": [{"atoms": "Ge2–Ge5", "group": "GeH₃(O), which leaves", "length_ang": 5.005, "bond_order": 0, "charge": 0.81}, {"atoms": "Ge2–F1", "group": "F", "length_ang": 1.886, "bond_order": 0.56, "charge": -0.6, "hydrogen_bonds_accepted": 1, "angle_from_the_leaving_atom": 58}, {"atoms": "Ge2–F3", "group": "F", "length_ang": 1.956, "bond_order": 0.47, "charge": -0.56, "hydrogen_bonds_accepted": 2, "angle_from_the_leaving_atom": 46}, {"atoms": "Ge2–F4", "group": "F", "length_ang": 1.848, "bond_order": 0.61, "charge": -0.63, "hydrogen_bonds_accepted": 0, "angle_from_the_leaving_atom": 64}], "other_changing_bonds": [{"atoms": "Ge5–O7", "length_ang": 2.875, "bond_order": 0.07}, {"atoms": "O8–H18", "length_ang": 1.444, "bond_order": 0.24}, {"atoms": "O9–H18", "length_ang": 1.058, "bond_order": 0.59}, {"atoms": "O10–H16", "length_ang": 3.61, "bond_order": 0}]}, {"point": "intermediate 2", "what": "an intermediate with the bond broken and nothing in its place", "molecules": "GeF₃⁻ + GeH₇O₃⁺ + 2 H₂O", "free_energy_at_25_C_kJ_per_mol": {"ωB97M-V": 18.8, "PBE0-D3(BJ)": 34.1, "r²SCAN-D4": 23.7, "LC-ωPBE-D3(BJ)": 45.1, "ωB97M-V in C-PCM": 14.3}, "energy_without_thermal_terms_by_ωB97M-V_kJ_per_mol": -36.5, "centre": "Ge2", "centre's_charge": 1.01, "centre's_neighbours": [{"atoms": "Ge2–Ge5", "group": "GeH₃(O)(O), which leaves", "length_ang": 5.21, "bond_order": 0, "charge": 0.8}, {"atoms": "Ge2–F1", "group": "F", "length_ang": 1.889, "bond_order": 0.55, "charge": -0.6, "hydrogen_bonds_accepted": 1, "angle_from_the_leaving_atom": 55}, {"atoms": "Ge2–F3", "group": "F", "length_ang": 1.883, "bond_order": 0.56, "charge": -0.6, "hydrogen_bonds_accepted": 1, "angle_from_the_leaving_atom": 109}, {"atoms": "Ge2–F4", "group": "F", "length_ang": 1.891, "bond_order": 0.54, "charge": -0.59, "hydrogen_bonds_accepted": 1, "angle_from_the_leaving_atom": 41}]}, {"point": "held point 1", "what": "No lower saddle was found for this part, in which Ge5–O10 breaks and H15 moves from O7 to O8. In its place this is the structure relaxed with Ge5–O10 held apart, from which DFT falls to the bonded side when it's let go.", "force_left_on_that_bond_eV_per_ang": 0.08, "free_energy_at_25_C_kJ_per_mol": {"ωB97M-V": 46.4, "PBE0-D3(BJ)": 60.9, "r²SCAN-D4": 53.5, "LC-ωPBE-D3(BJ)": 68.2, "ωB97M-V in C-PCM": 53.1}, "energy_without_thermal_terms_by_ωB97M-V_kJ_per_mol": 1.2, "centre": "Ge2", "centre's_charge": 1.01, "centre's_neighbours": [{"atoms": "Ge2–Ge5", "group": "GeH₃(O), which leaves", "length_ang": 5.103, "bond_order": 0, "charge": 0.81}, {"atoms": "Ge2–F1", "group": "F", "length_ang": 1.881, "bond_order": 0.56, "charge": -0.6, "hydrogen_bonds_accepted": 1, "angle_from_the_leaving_atom": 52}, {"atoms": "Ge2–F3", "group": "F", "length_ang": 1.932, "bond_order": 0.49, "charge": -0.58, "hydrogen_bonds_accepted": 1, "angle_from_the_leaving_atom": 45}, {"atoms": "Ge2–F4", "group": "F", "length_ang": 1.853, "bond_order": 0.6, "charge": -0.64, "hydrogen_bonds_accepted": 0, "angle_from_the_leaving_atom": 110}], "other_changing_bonds": [{"atoms": "Ge5–O10", "length_ang": 3.457, "bond_order": 0}]}, {"point": "intermediate 3", "what": "an intermediate with the bond broken and nothing in its place", "molecules": "GeF₃⁻ + GeH₄O₂ + H₃O⁺ + 2 H₂O", "free_energy_at_25_C_kJ_per_mol": {"ωB97M-V": 15.5, "PBE0-D3(BJ)": 25.5, "r²SCAN-D4": 14.7, "LC-ωPBE-D3(BJ)": 41.6, "ωB97M-V in C-PCM": 13.1}, "energy_without_thermal_terms_by_ωB97M-V_kJ_per_mol": -43.9, "centre": "Ge2", "centre's_charge": 1.01, "centre's_neighbours": [{"atoms": "Ge2–Ge5", "group": "GeH₃(O), which leaves", "length_ang": 6.308, "bond_order": 0, "charge": 0.83}, {"atoms": "Ge2–F1", "group": "F", "length_ang": 1.882, "bond_order": 0.56, "charge": -0.6, "hydrogen_bonds_accepted": 1, "angle_from_the_leaving_atom": 69}, {"atoms": "Ge2–F3", "group": "F", "length_ang": 1.887, "bond_order": 0.55, "charge": -0.59, "hydrogen_bonds_accepted": 1, "angle_from_the_leaving_atom": 26}, {"atoms": "Ge2–F4", "group": "F", "length_ang": 1.905, "bond_order": 0.53, "charge": -0.59, "hydrogen_bonds_accepted": 1, "angle_from_the_leaving_atom": 79}]}, {"point": "saddle 3", "what": "Between the two ends of its descents, Ge2–O7 forms, O6–O7 breaks and H20 moves from O10 to O6.", "unstable_mode_per_cm": "497i", "that_mode_mostly_changes": ["O6–O7", "Ge2–O7", "O10–H20"], "free_energy_at_25_C_kJ_per_mol": {"ωB97M-V": 88.1, "PBE0-D3(BJ)": 82.8, "r²SCAN-D4": 47.3, "LC-ωPBE-D3(BJ)": 120.6, "ωB97M-V in C-PCM": 82.6}, "energy_without_thermal_terms_by_ωB97M-V_kJ_per_mol": 47.2, "centre": "Ge2", "centre's_charge": 1.07, "centre's_neighbours": [{"atoms": "Ge2–Ge5", "group": "GeH₃(O), which leaves", "length_ang": 4.856, "bond_order": 0, "charge": 0.84}, {"atoms": "Ge2–F1", "group": "F", "length_ang": 1.845, "bond_order": 0.57, "charge": -0.64, "hydrogen_bonds_accepted": 0, "angle_from_the_leaving_atom": 110}, {"atoms": "Ge2–F3", "group": "F", "length_ang": 1.87, "bond_order": 0.54, "charge": -0.6, "hydrogen_bonds_accepted": 1, "angle_from_the_leaving_atom": 74}, {"atoms": "Ge2–F4", "group": "F", "length_ang": 1.858, "bond_order": 0.55, "charge": -0.64, "hydrogen_bonds_accepted": 0, "angle_from_the_leaving_atom": 153}, {"atoms": "Ge2–O7", "group": "OH(O)", "length_ang": 2.318, "bond_order": 0.33, "charge": -0.4, "hydrogen_bonds_accepted": 0, "angle_from_the_leaving_atom": 21}], "other_changing_bonds": [{"atoms": "O6–O7", "length_ang": 1.628, "bond_order": 0.77}, {"atoms": "O6–H20", "length_ang": 1.09, "bond_order": 0.55}, {"atoms": "O10–H20", "length_ang": 1.371, "bond_order": 0.29}]}, {"point": "the products' complex", "molecules": "Ge₂H₇O₃F₃ + 2 H₂O", "free_energy_at_25_C_kJ_per_mol": {"ωB97M-V": -369.2, "PBE0-D3(BJ)": -345.5, "r²SCAN-D4": -373.3, "LC-ωPBE-D3(BJ)": -368.1, "ωB97M-V in C-PCM": -373.8}, "energy_without_thermal_terms_by_ωB97M-V_kJ_per_mol": -434.7, "centre": "Ge2", "centre's_charge": 1.82, "centre's_neighbours": [{"atoms": "Ge2–Ge5", "group": "GeH₃(O), which leaves", "length_ang": 3.413, "bond_order": 0, "charge": 0.83}, {"atoms": "Ge2–F1", "group": "F", "length_ang": 1.824, "bond_order": 0.52, "charge": -0.61, "hydrogen_bonds_accepted": 0}, {"atoms": "Ge2–F3", "group": "F", "length_ang": 1.818, "bond_order": 0.54, "charge": -0.62, "hydrogen_bonds_accepted": 0}, {"atoms": "Ge2–F4", "group": "F", "length_ang": 1.815, "bond_order": 0.54, "charge": -0.63, "hydrogen_bonds_accepted": 0}, {"atoms": "Ge2–O6", "group": "OH", "length_ang": 1.82, "bond_order": 0.68, "charge": -0.91, "hydrogen_bonds_accepted": 0}, {"atoms": "Ge2–O7", "group": "OH(Ge)", "length_ang": 1.952, "bond_order": 0.45, "charge": -0.77, "hydrogen_bonds_accepted": 0}, {"atoms": "Ge2–O9", "group": "OH₂", "length_ang": 2.036, "bond_order": 0.38, "charge": -0.69, "hydrogen_bonds_accepted": 0}]}], "barrier": {"at_25_C_kJ_per_mol": {"ωB97M-V": 88.1, "PBE0-D3(BJ)": 82.8, "r²SCAN-D4": 57.4, "LC-ωPBE-D3(BJ)": 120.6, "ωB97M-V in C-PCM": 82.6}, "range_over_the_methods_kJ_per_mol": 63.2, "that_range_as_percent_of_ωB97M-V's_barrier": 72, "by_ωB97M-V_it_runs": "from the separate reactants to saddle 3", "its_parts_by_ωB97M-V_kJ_per_mol": {"energy_in_a_vacuum": 45.3, "the_continuum": 1.9, "zero_point_energy": -7.6, "thermal_enthalpy": 2.3, "minus_T_times_entropy": 46.2}, "the_same_rise_by_the_structures'_B3LYP-D4_kJ_per_mol": 49.2}, "rates": [{"celsius": 25, "barrier_by_ωB97M-V_kJ_per_mol": 88.1, "log10_of_the_rate_per_second_with_1_mol_per_L_of_etchant": {"ωB97M-V": -2.6, "PBE0-D3(BJ)": -1.7, "r²SCAN-D4": 2.7, "LC-ωPBE-D3(BJ)": -8.3, "ωB97M-V in C-PCM": -1.7}, "log10_of_the_dilute_rate_constant_from_the_separate_reactants_by_ωB97M-V_L_per_mol_s": -2.6}, {"celsius": 80, "barrier_by_ωB97M-V_kJ_per_mol": 97.8, "log10_of_the_rate_per_second_with_1_mol_per_L_of_etchant": {"ωB97M-V": -1.6, "PBE0-D3(BJ)": -0.8, "r²SCAN-D4": 2.9, "LC-ωPBE-D3(BJ)": -6.4, "ωB97M-V in C-PCM": -0.8}}], "other_minima": [{"point": "intermediate 4", "what": "an intermediate with the bond broken and nothing in its place", "molecules": "GeF₃⁻ + GeH₅O⁺ + H₂O₂ + 2 H₂O", "free_energy_at_25_C_kJ_per_mol": {"ωB97M-V": 14.0, "PBE0-D3(BJ)": 25.7, "r²SCAN-D4": 19.6, "LC-ωPBE-D3(BJ)": 38.8, "ωB97M-V in C-PCM": 18.2}, "energy_without_thermal_terms_by_ωB97M-V_kJ_per_mol": -49.1, "centre": "Ge2", "centre's_charge": 1.01, "centre's_neighbours": [{"atoms": "Ge2–Ge5", "group": "GeH₃(O), which leaves", "length_ang": 6.88, "bond_order": 0, "charge": 0.84}, {"atoms": "Ge2–F1", "group": "F", "length_ang": 1.881, "bond_order": 0.56, "charge": -0.6, "hydrogen_bonds_accepted": 1, "angle_from_the_leaving_atom": 67}, {"atoms": "Ge2–F3", "group": "F", "length_ang": 1.889, "bond_order": 0.55, "charge": -0.6, "hydrogen_bonds_accepted": 1, "angle_from_the_leaving_atom": 50}, {"atoms": "Ge2–F4", "group": "F", "length_ang": 1.895, "bond_order": 0.54, "charge": -0.59, "hydrogen_bonds_accepted": 1, "angle_from_the_leaving_atom": 52}]}], "net_reaction": {"about": "That bond's reaction with the neutral reagent, between separate molecules in the continuum with no explicit water, each at 1 mol/L but for water, which is pure. The path's own products may differ from these, as by taking up water. Against eight measured equilibria, ωB97M-V's net reactions are 28 kJ/mol (109%) too favourable for the four in which HF replaces a borate's OH, and 6 (47%) off on average for the rest.", "smiles": "OO + [F][Ge]([F])([F])[GeH3] >> O + [F][Ge]([F])([F])[O][GeH3]", "free_energy_at_25_C_kJ_per_mol": {"ωB97M-V": -328.0, "PBE0-D3(BJ)": -316.1, "r²SCAN-D4": -327.2, "LC-ωPBE-D3(BJ)": -331.6, "CCSD(T)": -340.9, "ωB97M-V in C-PCM": -334.5}, "energy_without_thermal_terms_by_ωB97M-V_kJ_per_mol": -341.6}, "other_saddles_or_held_points": {"about": "These are the structures' own B3LYP-D4 energies, with no thermal terms, above the reactants' complex. None is on the paths above.", "list": [{"between": ["intermediate 4", "intermediate 1"], "is_a_saddle": true, "energy_kJ_per_mol": -33.7, "changing_bonds_ang": ["O–H 1.15", "O–H 1.28"]}, {"between": ["intermediate 4", "an intermediate with the bond broken and nothing in its place"], "is_a_saddle": false, "energy_kJ_per_mol": -0.8, "changing_bonds_ang": ["Ge–O 3.46"]}, {"between": ["the reactants' complex", "intermediate 4"], "is_a_saddle": false, "energy_kJ_per_mol": 15.2, "changing_bonds_ang": ["Ge–O 3.46"]}, {"between": ["the reactants' complex", "an intermediate with the bond whole"], "is_a_saddle": false, "energy_kJ_per_mol": 23.7, "changing_bonds_ang": ["Ge–O 3.46"]}]}, "starts_in_the_search": 7870, "doubts": ["Some of these results are doubtful; see the notes after them."], "series": ["Ge–GeH₃, with F or GeH₃ on the centre, in which what changes is the number of GeH₃ groups on the centre", "Ge–GeH₃, with H or F on the centre, in which what changes is the number of F groups on the centre", "Ge–GeH₃, with OH or F on the centre, in which what changes is the number of F groups on the centre", "MF₃–M′H₃, in which what changes is the elements M and M′", "GeF₃–GeH₃ with each etchant"], "structures_ang": {"the separate cluster": ["F 1.887 1.562 -0.056", "Ge 0.202 1.030 0.080", "F -0.548 2.131 -1.088", "F -0.244 1.844 1.590", "Ge -0.272 -1.377 -0.111", "H 0.191 -1.728 -1.524", "H 0.566 -1.997 1.006", "H -1.783 -1.465 0.104"], "the reactants' complex": ["F 0.764 3.259 -1.433", "Ge -0.039 1.692 -1.082", "F 1.284 0.678 -1.673", "F 0.271 1.742 0.676", "Ge -2.299 1.673 -2.035", "O -0.472 -1.800 -1.000", "O -0.963 -0.599 -0.383", "O -0.953 -1.218 2.201", "O 1.624 -0.244 2.091", "O 2.021 -1.982 -0.013", "H -2.424 3.015 -2.761", "H -2.305 0.464 -2.970", "H -3.227 1.539 -0.829", "H 0.479 -1.846 -0.691", "H -1.019 -0.836 0.593", "H -1.005 -2.176 2.345", "H -0.011 -0.981 2.362", "H 2.265 -0.009 2.779", "H 1.337 0.596 1.685", "H 2.679 -1.603 -0.615", "H 1.993 -1.363 0.755"], "saddle 1": ["F 0.569 0.870 3.016", "Ge 1.758 0.732 1.694", "F 3.198 1.303 2.548", "F 2.049 -1.032 1.782", "Ge 1.081 1.507 -0.562", "O 0.122 -2.266 0.106", "O -0.788 -2.589 1.173", "O -1.472 -0.897 -1.787", "O -1.832 -0.173 1.731", "O -0.548 1.261 -3.299", "H 1.506 0.301 -1.390", "H -0.415 1.708 -0.357", "H 1.885 2.783 -0.801", "H 0.908 -1.926 0.582", "H -1.209 -1.705 1.375", "H -2.237 -0.608 -1.267", "H -0.859 -1.288 -1.127", "H -1.194 0.261 2.325", "H -1.814 0.366 0.924", "H -0.848 0.480 -2.778", "H 0.138 0.912 -3.888"], "intermediate 1": ["F 2.047 -1.248 -1.168", "Ge 1.866 -0.264 -2.764", "F 1.990 1.375 -1.791", "F -0.012 -0.285 -2.603", "Ge -2.956 0.886 -0.311", "O 2.724 -1.113 1.404", "O 1.697 -0.332 2.040", "O -1.235 0.217 -0.289", "O -0.549 -1.642 1.636", "O 0.793 1.514 0.462", "H -2.950 2.100 -1.248", "H -3.852 -0.253 -0.814", "H -3.194 1.248 1.157", "H -0.866 -1.069 0.896", "H 0.875 -0.917 1.980", "H -0.103 1.046 0.197", "H 2.478 -1.090 0.444", "H -0.431 -2.522 1.247", "H 1.328 1.523 -0.391", "H 1.246 0.858 1.097", "H -0.895 -0.034 -1.182"], "saddle 2": ["F 1.379 2.798 -0.771", "Ge 2.673 1.476 -1.140", "F 2.051 0.415 0.382", "F 1.527 0.566 -2.268", "Ge -1.825 0.342 0.741", "O 0.973 2.089 2.278", "O -0.107 2.541 1.438", "O -0.262 -2.147 -1.877", "O 1.031 -1.891 0.250", "O -2.814 -1.169 0.374", "H -0.887 -0.184 1.829", "H -1.129 0.736 -0.567", "H -2.815 1.408 1.236", "H 1.341 1.330 1.770", "H 0.357 2.782 0.598", "H -0.714 -3.006 -1.917", "H 0.338 -2.136 -2.642", "H 0.480 -2.001 -0.646", "H 1.428 -0.957 0.289", "H 0.411 -1.973 0.999", "H -3.434 -1.020 -0.356"], "intermediate 2": ["F 0.303 1.098 -2.220", "Ge -1.280 2.125 -2.140", "F -0.393 3.530 -1.253", "F -1.771 1.342 -0.491", "Ge -0.457 -2.294 0.494", "O -0.803 0.347 1.745", "O 0.239 -0.553 1.342", "O 1.768 0.816 -0.004", "O -1.201 -4.216 -0.388", "O 1.317 3.336 0.832", "H 0.979 -2.719 0.202", "H -1.134 -2.737 1.783", "H -1.278 -1.601 -0.584", "H -1.152 0.709 0.885", "H 0.941 0.048 0.752", "H 1.307 0.882 -0.875", "H 1.715 1.741 0.363", "H -0.870 -5.010 0.066", "H -0.960 -4.336 -1.323", "H 2.035 3.977 0.719", "H 0.693 3.515 0.093"], "held point 1": ["F 1.151 -2.532 -0.798", "Ge 2.902 -1.863 -0.956", "F 2.239 -0.050 -0.888", "F 2.792 -1.845 -2.805", "Ge -1.188 0.423 1.065", "O -0.408 2.912 1.861", "O 0.042 1.542 1.970", "O 2.376 1.502 1.055", "O -0.962 -1.513 -2.149", "O -3.212 -1.864 -0.557", "H -2.491 0.604 1.844", "H -0.486 -0.920 1.245", "H -1.220 0.966 -0.364", "H -0.702 3.098 2.772", "H 1.405 1.545 1.454", "H 2.615 2.391 0.733", "H 2.349 0.871 0.248", "H -0.809 -0.556 -2.179", "H -0.186 -1.869 -1.662", "H -3.790 -1.114 -0.760", "H -2.420 -1.728 -1.129"], "intermediate 3": ["F -0.728 3.227 0.698", "Ge -2.495 2.582 0.745", "F -1.905 0.970 1.527", "F -2.348 1.849 -1.007", "Ge 1.648 -2.065 1.761", "O 0.526 -1.164 0.571", "O -0.843 -1.385 0.998", "O -0.166 1.101 -2.159", "O 0.144 -1.433 -2.119", "O 1.179 1.486 -0.068", "H 1.220 -3.534 1.701", "H 1.411 -1.412 3.127", "H 3.015 -1.772 1.137", "H -0.653 -1.968 -2.257", "H -1.166 -0.465 1.179", "H 0.571 2.125 0.367", "H -1.070 1.350 -1.805", "H 0.337 -1.489 -1.150", "H 0.473 1.312 -1.351", "H 0.978 0.611 0.336", "H -0.128 0.073 -2.233"], "saddle 3": ["F -2.060 1.217 -2.052", "Ge -2.384 0.835 -0.276", "F -1.403 2.313 0.318", "F -3.981 1.785 -0.245", "Ge 1.630 -0.959 1.786", "O 0.958 -1.153 0.022", "O -0.553 -0.546 0.056", "O 1.120 2.752 -0.563", "O -1.682 -2.929 -0.035", "O 1.904 0.437 -1.600", "H 0.694 -1.861 2.586", "H 1.514 0.534 2.087", "H 3.059 -1.480 1.620", "H -2.649 -2.861 -0.083", "H -1.027 -1.443 0.027", "H 1.619 1.334 -1.251", "H 1.666 2.970 0.208", "H -1.510 -3.422 0.784", "H 1.481 0.340 -2.468", "H 1.391 -0.477 -0.715", "H 0.213 2.616 -0.206"], "the products' complex": ["F -1.169 0.323 2.412", "Ge -1.642 -0.254 0.747", "F -3.318 0.414 0.961", "F -2.111 -1.875 1.417", "Ge 1.623 -0.342 1.737", "O -1.850 -0.682 -1.009", "O 0.218 -0.825 0.595", "O 1.160 -1.125 -1.863", "O -1.060 1.612 0.177", "O 0.624 1.608 -1.801", "H 1.335 -1.083 3.040", "H 2.836 -0.876 0.969", "H 1.586 1.183 1.841", "H -2.751 -0.464 -1.292", "H 0.528 -1.005 -0.341", "H 2.064 -1.474 -1.922", "H 0.634 -1.648 -2.490", "H -0.667 2.111 0.913", "H -0.384 1.630 -0.584", "H 1.436 2.100 -1.601", "H 0.905 0.671 -1.906"], "intermediate 4": ["F 0.779 3.222 -0.654", "Ge -0.759 3.321 -1.732", "F -1.791 2.407 -0.440", "F -0.314 1.694 -2.597", "Ge 0.200 -2.868 1.117", "O 0.419 -0.715 -1.902", "O 1.784 -0.555 -1.477", "O 1.521 0.982 0.676", "O -0.826 -1.570 0.178", "O -1.216 0.617 1.427", "H 0.607 -3.808 -0.014", "H -0.826 -3.425 2.101", "H 1.342 -2.079 1.755", "H 0.139 0.200 -2.183", "H 1.696 -0.025 -0.624", "H 1.315 1.834 0.232", "H 0.692 0.765 1.145", "H -0.375 -1.234 -0.677", "H -1.052 -0.726 0.722", "H -1.837 0.654 2.171", "H -1.499 1.308 0.779"]}, "notes_on_the_results": {"doubts": ["For saddle 2: the surface is so flat that the vibrations don't confirm it as a saddle.", "The structures' own method gives a barrier 39 kJ/mol lower, so ωB97M-V's own saddle may lie elsewhere."]}, "run_times": ["search by a learned potential (OrbMol-v2) plus a model of solvation, 2 runs (13 to 21 atoms): 121 to 1,011 s each on 16 vCPUs (AMD EPYC).", "convergence of saddles, with the descents to their ends, by B3LYP-D4 in C-PCM water, in PySCF, 12 runs (21 atoms): 44 to 1,392 s each on 8 vCPUs (AMD EPYC).", "relaxation of the lowest candidates by B3LYP-D4 in C-PCM water, in PySCF, 7 runs (21 atoms): 200 to 538 s each on 8 vCPUs (AMD EPYC, Intel Xeon).", "vibrations by B3LYP-D4 in C-PCM water, in PySCF, 10 runs (21 atoms): 485 to 730 s each on 16 vCPUs (AMD EPYC, Intel Xeon).", "search by a learned potential (OrbMol-v2) plus a model of solvation, 4 runs (3 to 9 atoms): 10 to 196 s each on 4 vCPUs (AMD EPYC).", "relaxation of the lowest candidates by B3LYP-D4 in C-PCM water, in PySCF, 5 runs (3 to 13 atoms): 17 to 455 s each on 4 vCPUs (AMD EPYC).", "vibrations by B3LYP-D4 in C-PCM water, in PySCF, 5 runs (3 to 13 atoms): 7 to 206 s each on 4 vCPUs (AMD EPYC, Intel Xeon).", "def2-TZVPD single points in PySCF, in four functionals in SMD water, and in ωB97M-V also in C-PCM and a vacuum, 15 runs (3 to 21 atoms): 18 to 1,107 s each on 4 vCPUs (AMD EPYC, Intel Xeon)."]}